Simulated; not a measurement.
{"formula": "Y2ZrS5", "space_group": "Pnma", "property": "band gap", "method": {"name": "HSE06, without phonons or spin–orbit coupling, but for the values that name the coupling", "program": "dft", "known_error": "In our tests on 150 semiconductors to which it gave 1 to 4 eV, HSE06 missed the measured gap by 0.3 eV on average, and was up to about 1 eV too narrow in ionic ones."}, "structure": {"cell": {"a": 11.599, "b": 7.752, "c": 7.267}, "sites": [["Y", "8d", 0.1791, 0.0026, 0.0201], ["Zr", "4c", 0.494, 0.25, 0.0774], ["S", "4c", 0.208, 0.25, 0.3084], ["S", "4c", 0.3186, 0.25, 0.8305], ["S", "4c", 0.497, 0.25, 0.4487], ["S", "8d", 0.0949, 0.0366, 0.6597]], "relaxed_in": "r²SCAN", "starting_structure": "a calculated one from the Materials Project"}, "values": {"band_gap_eV": 2.06, "gap_type": "direct", "valence_top_at": "Γ", "conduction_bottom_at": "Γ", "least_direct_gap_eV": 2.06, "band_gap_with_spin_orbit_eV": 2.05}, "ground_state": {"method": "r²SCAN", "program": "dft", "energy_above_hull_meV_per_atom": 0, "band_gap_eV": 1.57, "magnetic_order": "none"}, "notes_on_the_results": {"notes": ["The gap with spin–orbit coupling is HSE06's, less the 0.01 eV that the coupling takes from the gap in r²SCAN on this structure."]}, "run_times": {"this_property": ["HSE06 single point with band energies (32 atoms, 18 k-points, bands at 2 k-points): 27 s on 32 vCPUs (AMD EPYC).", "r²SCAN+SOC single point with band energies (32 atoms, 18 k-points, with a search for the band edges over many further k-points): 26 s on 16 vCPUs (AMD EPYC).", "Together these used 21 vCPU-minutes.", "Of these, the runs added for a study of the band edges with spin–orbit coupling (methods run: r²SCAN+SOC) used 6.9 vCPU-minutes.", "A calculation may also rest on runs that weren't added for it."]}}